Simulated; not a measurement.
{"formula": "Cs2CaYbBi2", "space_group": "P-4m2", "property": "band gap", "method": {"name": "HSE06, without phonons or spin–orbit coupling, but for the values that name the coupling", "program": "dft", "known_error": "In our tests on two compounds of divalent ytterbium, HSE06's gap without spin–orbit coupling was 0.3 and 0.85 eV narrower than the measured one."}, "notes": ["HSE06's band edges were sought on its k-mesh, at points where the ground state's bands lie at or near their edges, and where its own levels pointed to a narrower gap. So a place that symmetry doesn't fix is usually taken from those bands, and is only rough.", "The change that spin–orbit coupling makes to the gap is from HSE06 made self-consistent with it.", "HSE06 puts ytterbium's filled 4f levels too high, so a gap that starts from them is too narrow, and far too narrow with the coupling.", "Coordinates of k are in the reciprocal axes of the conventional cell.", "The remaining notes are on the crystal's structure and ground state.", "r²SCAN binds trivalent Yb too weakly, by about 0.6 eV for each Yb atom beyond its usual error, and divalent YbCl₂ by 0.4, in our tests against measurement.", "r²SCAN puts ytterbium's filled 4f states too high, so the real gap may be much wider than r²SCAN's."], "structure": {"cell": {"a": 5.446, "c": 8.91}, "sites": [["Cs", "2g", 0, 0.5, 0.365], ["Ca", "1a", 0, 0, 0], ["Yb", "1b", 0.5, 0.5, 0], ["Bi", "2g", 0, 0.5, 0.809]], "relaxed_in": "r²SCAN+rVV10", "starting_structure": "a calculated one from the Open Quantum Materials Database"}, "values": {"band_gap_eV": 1.48, "gap_type": "indirect", "valence_top_at": "near k = (0.2, 0.2, 0)", "conduction_bottom_at": "Γ", "least_direct_gap_eV": 1.57, "least_direct_gap_at": "Γ", "band_gap_with_spin_orbit_eV": 0.99, "gap_type_with_spin_orbit": "indirect, but nearly direct", "least_direct_gap_with_spin_orbit_eV": 1.02}, "ground_state": {"method": "r²SCAN+rVV10", "program": "dft", "energy_above_hull_meV_per_atom": 1, "band_gap_eV": 0.15, "band_gap_with_spin_orbit_eV": 0.0, "magnetic_order": "none"}, "notes_on_the_results": {"notes": ["The remaining notes are on the crystal's structure and ground state.", "Spin–orbit coupling takes the ground state's density of states at the Fermi level from 0.00 to 2.29 per eV per atom."]}, "run_times": {"this_property": ["HSE06 single point with band energies, 2 runs (6 atoms): 43 s (32 k-points, bands at 2 k-points) and 2.6 min (75 k-points, bands at 7 k-points) on 16 vCPUs (Intel Xeon).", "HSE06+SOC single point with band energies (6 atoms, 75 k-points, bands at 1 k-point): 6.2 min on 32 vCPUs (Intel Xeon).", "Together these used 4.2 vCPU-hours."]}}